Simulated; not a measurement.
{"formula": "Na2Ga2GeS6", "space_group": "Fdd2", "property": "the gap in a hybrid made for molecules, with unscreened exchange at long range", "method": {"name": "a long-range corrected hybrid, starting from the crystal as relaxed in r²SCAN", "program": "dft", "settings": {"hybrid": "LC-wPBE"}, "run_in": "LC-ωPBE", "as_run": ["The DFT code calculated the crystal as relaxed in r²SCAN, with no atom moved, in LC-ωPBE, which has no exact exchange at short range and 100% at long range, on PBE."], "in_general": "CAM-B3LYP (Yanai et al., 2004) and LC-ωPBE (Vydrov and Scuseria, 2006) lack a crystal's screening. Spin–orbit coupling and zero-point motion are left out. Allowing for those, in our tests CAM-B3LYP's gaps were 1 to 3 eV too wide in semiconductors and main-group oxides, and LC-ωPBE's 4 to 5, reaching 5 and 7 with partly filled d shells. CAM-B3LYP was within about 1 eV in alkali halides and alkaline-earth fluorides. The DFT code gives the levels and the moments. Our own scripts find the band edges, taking levels between the k-mesh's points from a like hybrid of shorter range."}, "notes": ["The DFT code calculated the crystal as relaxed in r²SCAN, with no atom moved, in LC-ωPBE, which has no exact exchange at short range and 100% at long range, on PBE."], "values": {"band_gap_by_LC-ωPBE_in_eV": 8.94}, "structure": {"cell": {"a": 12.588, "b": 22.667, "c": 7.322}, "sites": [["Na", "16b", 0.0834, 0.2049, 0], ["Ga", "16b", 0.1092, 0.1171, 0.538], ["Ge", "8a", 0, 0, 0.2536], ["S", "16b", 0.0502, 0.4251, 0.5806], ["S", "16b", 0.0643, 0.3612, 0.0689], ["S", "16b", 0.1109, 0.2735, 0.6763]], "relaxed_in": "r²SCAN", "starting_structure": "a measured one from the Crystallography Open Database"}, "notes_on_the_results": {"notes": ["Band gap (LC-ωPBE): 8.94 eV, direct, at Γ. r²SCAN's own gap is 3.25 eV, and direct."]}, "run_times": {"this_calculation": ["LC-ωPBE single point (22 atoms, 15 k-points): 95 s on 16 vCPUs (AMD EPYC).", "The DFT code, double-range-separated hybrid single point with band energies (22 atoms, 15 k-points, bands at 5 k-points): 2.4 min on 16 vCPUs (AMD EPYC).", "Together these used 63 vCPU-minutes."]}}